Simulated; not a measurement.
{"material": "amorphous Sb₃₉Ge₂₂Se₃₉", "family": "selector and phase-change alloys", "design": {"base": "Ge", "second": "Sb", "second_percent": 39, "third": "Se", "third_percent": 39, "fourth": null, "fourth_percent": 0}, "nominal_atomic_percent": {"Ge": 22.0, "Sb": 39.0, "Se": 39.0}, "method": "One cell of this glass, which learned potentials quenched from the melt and DFT then relaxed. One cell's values scatter about the glass's. The melts were cooled under a load, which was chosen to bring six trial glasses near their measured densities. So fast a quench leaves more disorder than a real glass has, and the composition may really crystallise or unmix. The cells were relaxed in r²SCAN+rVV10 at one k-point, without spin, first by VASP and then more tightly by our DFT code, which moved this cell's atoms by up to 0.91 Å. The density, the neighbours, the spectrum and HSE06's levels are our DFT code's, of the cells as it left them. The moduli, the formation energy and any dielectric constant are VASP's, of the cells as VASP had left them. A cell counts as relaxed if no force is over 0.15 eV/Å. A learned potential proposes how the ions follow a strain or a field, and directions in which it slides are pinned. That can leave one cell's modulus a fifth too high. The moduli are Voigt's averages, an upper bound. Neighbours are counted within 0.4 Å of the sum of their covalent radii but not across four-membered rings, and their means are over the atoms. The mean bond length averages each kind of bond's median. The formation energy is from the elements' crystals and molecules, whose runs had their own cutoff and k-meshes, with no correction. The electrons' responses are plain r²SCAN's. The spectrum is our DFT code's, of independent electrons on a 2×2×2 mesh, with the empty bands raised by HSE06's shift. Tauc's line is fitted where α is 100,000 to 400,000 per cm. The index is at 1550 nm, from that spectrum alone. The index leaves out the defects' absorption, below the Tauc gap or under 0.25 eV in r²SCAN. A nearly gapless cell's index can be a fifth from the others'. In plain r²SCAN this cell's gap is 0.34 eV at Γ, but 0.06 eV on the spectrum's mesh, so a gap at Γ overstates its band gap.", "check_against_measurements": {"summary": "Against measurements on chalcogenide films and glasses, this method's mean error, and its root-mean-square error in a change, were: density 3% low and 4% (32 cases, and 1 with no value); Young's modulus 14% low and 20% (32 cases); index 7% high and 11% (18 cases); dielectric constant κ 4% high and 24% (8 cases, and 2 with no value); Tauc gap 22% low and 29% (27 cases). Over amorphous materials of all sorts, they were 1% high and 2% for 50 bond lengths, and 1% high and 13% for 53 coordination numbers. Between like materials the Tauc gap did no better than predicting no change. There were too few cases to judge dielectric constant κ. No formation energy or thermal conductivity was compared. The check didn't have our DFT code's relaxation, spectra and levels, so the errors with those are untested.", "properties": {"density": {"bar": "met", "least_change_taken_as_resolved": "10%"}, "Young's modulus": {"bar": "missed, with an error in a change of 20%, against a bar of 13% and 44% for predicting no change", "least_change_taken_as_resolved": "22%"}, "refractive index": {"bar": "missed, with an error in a change of 11%, against a bar of 3.5% and 22% for predicting no change", "least_change_taken_as_resolved": "13%"}, "mean bond length": {"bar": "missed, with an error in a change of 2.7% among films, against a bar of 2% and 22% for predicting no change", "least_change_taken_as_resolved": "4%"}, "mean coordination number": {"bar": "missed, with an error in a change of 13% (15% among films), against a bar of 10% and 69% for predicting no change", "least_change_taken_as_resolved": "17%"}}, "failed": {"Tauc gap, between like materials": "an error in a change of 29%, against a bar of 9% and 24% for predicting no change"}}, "atoms_in_the_cell": {"Ge": 22, "Sb": 38, "Se": 38}, "density_g_per_cm3": 5.301, "youngs_modulus_gpa": null, "mean_coordination": 2.918, "mean_bond_length_angstrom": 2.629, "formation_energy_ev_per_atom": -0.064, "refractive_index": null, "tauc_gap_ev": 0.578, "bulk_modulus_gpa": null, "shear_modulus_gpa": null, "hse06_gap_between_levels_at_gamma_ev": 0.484, "failures": ["It gave no response to a field. As VASP had left it, its gap in r²SCAN is under 0.25 eV on the spectrum's finer mesh, which is too narrow for a finite field, and its response is left out."], "structure_from_the_learned_potential": {"cubic_cell_side_angstrom": 14.239, "positions_angstrom": {"Ge": [[11.563, 5.719, 12.476], [13.396, 7.018, 9.636], [10.1, 3.937, 4.633], [13.898, 2.934, 9.22], [5.564, 9.636, 12.75], [9.497, 2.87, 12.237], [7.252, 1.763, 9.664], [11.689, 12.704, 11.662], [8.47, 4.905, 11.231], [10.829, 1.649, 1.983], [0.61, 8.261, 3.444], [7.104, 4.33, 7.417], [9.366, 6.978, 3.316], [6.732, 11.833, 6.514], [2.46, 8.163, 0.628], [11.111, 5.143, 8.226], [5.145, 4.9, 6.0], [0.542, 14.113, 6.798], [3.27, 12.382, 6.265], [9.279, 5.192, 6.591], [5.078, 13.096, 1.157], [3.471, 10.274, 4.814]], "Sb": [[1.663, 1.051, 0.45], [2.981, 6.571, 11.655], [6.053, 8.249, 6.411], [8.46, 10.377, 1.541], [0.875, 5.865, 0.414], [8.627, 13.347, 0.396], [12.611, 4.731, 4.239], [11.454, 13.401, 1.249], [7.788, 8.568, 11.707], [3.982, 10.77, 10.8], [13.484, 11.908, 3.959], [10.337, 6.629, 10.312], [3.115, 5.717, 7.535], [7.088, 1.821, 3.266], [8.603, 2.051, 0.502], [3.093, 13.021, 12.397], [11.811, 8.757, 5.561], [1.687, 9.167, 11.511], [9.915, 9.611, 13.36], [3.298, 2.75, 7.802], [12.065, 7.286, 3.057], [1.853, 10.836, 0.386], [9.054, 11.966, 8.864], [12.906, 11.135, 8.888], [2.139, 4.165, 3.706], [5.831, 13.826, 12.418], [4.854, 6.966, 9.516], [0.44, 1.934, 2.9], [1.09, 3.307, 12.989], [1.795, 12.549, 8.558], [4.224, 2.596, 5.022], [7.671, 6.184, 13.385], [5.574, 2.42, 13.108], [6.225, 4.361, 9.939], [12.696, 3.556, 1.62], [9.757, 1.323, 4.432], [4.258, 1.838, 1.334], [2.834, 0.547, 10.062]], "Se": [[0.748, 2.425, 7.076], [9.442, 12.01, 12.223], [3.031, 7.946, 2.922], [5.895, 10.626, 0.756], [12.356, 0.105, 13.226], [7.734, 2.025, 7.275], [1.942, 13.913, 4.902], [3.839, 4.392, 1.767], [14.044, 9.878, 1.656], [11.721, 13.475, 9.398], [11.856, 3.35, 12.393], [6.944, 13.458, 2.9], [12.937, 6.335, 7.27], [7.567, 8.014, 2.159], [12.631, 13.409, 6.095], [10.568, 9.873, 8.638], [6.767, 10.534, 8.49], [0.555, 4.933, 10.111], [10.123, 6.365, 0.037], [9.214, 0.946, 10.867], [3.421, 3.254, 11.785], [5.836, 14.04, 9.752], [3.56, 8.814, 6.852], [4.536, 7.529, 13.624], [8.632, 4.729, 2.947], [0.915, 8.658, 9.076], [5.283, 13.684, 6.412], [13.49, 7.034, 12.958], [13.154, 10.864, 11.513], [9.21, 7.515, 5.783], [0.249, 1.165, 10.692], [0.517, 10.016, 5.336], [3.098, 12.178, 2.307], [5.764, 6.534, 4.437], [11.101, 10.81, 3.965], [8.917, 12.656, 6.335], [6.236, 10.32, 4.706], [11.639, 2.823, 8.502]]}}, "structure_relaxed_by_dft": {"cubic_cell_side_angstrom": 14.244, "positions_angstrom": {"Ge": [[11.605, 5.589, 12.526], [13.424, 6.878, 9.691], [10.035, 4.065, 4.602], [13.84, 2.849, 9.209], [5.529, 9.429, 12.748], [9.498, 2.66, 12.33], [7.413, 1.853, 9.645], [11.617, 12.46, 11.662], [8.597, 4.729, 11.192], [10.738, 1.857, 1.89], [0.378, 8.735, 3.33], [7.136, 4.441, 7.478], [9.258, 7.041, 3.215], [6.749, 11.966, 6.572], [2.279, 8.097, 0.625], [11.156, 5.178, 8.215], [5.162, 4.999, 6.046], [0.618, 14.209, 6.704], [3.312, 12.402, 6.101], [9.303, 5.309, 6.609], [5.2, 13.096, 1.102], [3.638, 10.177, 4.863]], "Sb": [[1.721, 0.963, 0.686], [3.176, 6.462, 11.919], [6.058, 8.353, 6.657], [8.72, 10.128, 1.203], [0.943, 5.533, 0.399], [8.525, 13.846, 0.277], [12.543, 4.87, 4.12], [11.281, 13.537, 1.199], [7.659, 8.178, 11.655], [3.881, 10.635, 10.918], [13.362, 12.145, 4.029], [10.434, 6.594, 10.366], [3.108, 5.722, 7.635], [7.227, 1.669, 3.517], [8.374, 2.465, 0.698], [3.119, 13.024, 12.351], [11.718, 8.822, 5.593], [1.679, 8.953, 11.746], [10.002, 9.166, 13.025], [3.243, 2.763, 7.812], [12.094, 7.479, 3.024], [2.191, 10.899, 0.47], [9.006, 12.022, 9.034], [12.768, 10.888, 8.851], [2.069, 4.32, 3.719], [5.866, 13.937, 12.195], [4.849, 6.988, 9.604], [0.386, 2.045, 2.961], [1.0, 3.024, 13.066], [1.767, 12.485, 8.349], [4.112, 2.736, 5.05], [7.721, 5.887, 13.413], [5.491, 2.465, 13.026], [6.223, 4.414, 10.035], [12.723, 3.659, 1.537], [9.962, 1.423, 4.427], [4.348, 1.859, 1.363], [2.737, 0.458, 9.961]], "Se": [[0.704, 2.49, 7.019], [9.453, 11.625, 12.184], [2.652, 7.972, 3.011], [6.528, 11.05, 0.009], [12.29, 14.193, 13.131], [8.031, 2.216, 7.289], [1.931, 13.937, 4.737], [3.805, 4.426, 1.784], [14.126, 10.354, 1.5], [11.642, 13.25, 9.378], [11.883, 3.242, 12.369], [7.285, 13.382, 2.649], [13.019, 6.345, 7.276], [7.401, 8.123, 2.093], [12.644, 13.596, 6.172], [10.35, 9.803, 8.691], [6.586, 10.713, 8.571], [0.586, 4.779, 10.134], [10.157, 6.188, 0.126], [9.186, 0.7, 10.921], [3.234, 3.052, 11.741], [5.774, 0.003, 9.594], [3.582, 8.907, 7.072], [4.558, 7.477, 13.973], [8.336, 4.832, 3.122], [1.003, 8.483, 9.281], [5.298, 13.778, 6.187], [13.514, 6.894, 13.075], [13.178, 10.697, 11.445], [9.223, 7.655, 5.741], [0.113, 0.933, 10.497], [0.483, 10.255, 5.304], [3.56, 11.878, 2.473], [5.628, 6.762, 4.559], [11.042, 10.884, 4.013], [8.919, 12.849, 6.521], [6.319, 10.343, 4.831], [11.572, 2.822, 8.475]]}}, "structure_as_vasp_had_left_it": {"cubic_cell_side_angstrom": 14.234, "positions_angstrom": {"Ge": [[11.624, 5.67, 12.493], [13.406, 6.964, 9.633], [10.055, 3.951, 4.636], [13.858, 2.924, 9.199], [5.577, 9.545, 12.752], [9.527, 2.775, 12.243], [7.38, 1.817, 9.712], [11.665, 12.575, 11.598], [8.583, 4.825, 11.141], [10.735, 1.735, 1.887], [0.51, 8.465, 3.374], [7.109, 4.361, 7.475], [9.318, 6.956, 3.298], [6.683, 11.894, 6.52], [2.373, 8.139, 0.592], [11.151, 5.221, 8.186], [5.164, 4.924, 6.016], [0.534, 14.205, 6.729], [3.239, 12.377, 6.198], [9.269, 5.242, 6.602], [5.151, 13.094, 1.132], [3.504, 10.232, 4.789]], "Sb": [[1.755, 1.036, 0.633], [3.157, 6.492, 11.771], [6.014, 8.282, 6.508], [8.583, 10.282, 1.363], [0.94, 5.649, 0.432], [8.637, 13.381, 0.429], [12.549, 4.778, 4.165], [11.478, 13.443, 1.205], [7.763, 8.353, 11.679], [3.904, 10.692, 10.9], [13.41, 12.042, 3.936], [10.452, 6.671, 10.33], [3.116, 5.741, 7.573], [7.148, 1.747, 3.44], [8.402, 2.101, 0.483], [3.113, 13.024, 12.416], [11.756, 8.85, 5.571], [1.688, 9.005, 11.696], [9.992, 9.396, 13.19], [3.226, 2.764, 7.827], [12.028, 7.363, 3.043], [2.003, 10.921, 0.442], [8.961, 11.996, 8.947], [12.803, 10.938, 8.817], [2.07, 4.316, 3.75], [5.875, 13.878, 12.366], [4.886, 7.02, 9.515], [0.391, 2.044, 2.932], [1.04, 3.146, 13.065], [1.68, 12.541, 8.447], [4.103, 2.651, 5.052], [7.754, 5.997, 13.381], [5.601, 2.452, 13.055], [6.192, 4.417, 10.013], [12.661, 3.628, 1.533], [9.853, 1.317, 4.404], [4.363, 1.952, 1.393], [2.791, 0.51, 10.023]], "Se": [[0.69, 2.524, 7.007], [9.456, 11.828, 12.214], [2.903, 8.001, 2.931], [6.028, 10.65, 0.67], [12.351, 0.026, 13.118], [7.926, 2.105, 7.319], [1.891, 13.921, 4.801], [3.796, 4.495, 1.806], [14.05, 10.102, 1.566], [11.664, 13.309, 9.306], [11.899, 3.313, 12.348], [7.11, 13.388, 2.824], [13.008, 6.401, 7.218], [7.535, 8.016, 2.117], [12.598, 13.514, 6.079], [10.37, 9.823, 8.669], [6.617, 10.614, 8.512], [0.577, 4.88, 10.111], [10.189, 6.298, 0.089], [9.319, 0.819, 10.856], [3.279, 3.094, 11.754], [5.875, 14.097, 9.738], [3.521, 8.813, 6.912], [4.596, 7.501, 13.78], [8.488, 4.733, 3.022], [0.998, 8.571, 9.221], [5.242, 13.738, 6.308], [13.539, 6.973, 13.013], [13.146, 10.74, 11.429], [9.198, 7.579, 5.744], [0.168, 1.04, 10.535], [0.412, 10.122, 5.318], [3.288, 12.057, 2.435], [5.72, 6.621, 4.47], [11.027, 10.874, 3.921], [8.875, 12.724, 6.413], [6.201, 10.327, 4.731], [11.586, 2.873, 8.478]]}}, "electronic_dielectric_constant": null, "notes_on_the_results": {"why_null": "Values of refractive_index that aren't known to be sound are left out. Values of youngs_modulus_gpa, bulk_modulus_gpa and shear_modulus_gpa that aren't known to be sound are left out."}, "run_times": ["melt and quench on a learned NEP in LAMMPS, and an anneal on PET-MAD-S 1.6, 6 runs (98 to 102 atoms): 1,105 to 1,351 s each on 4 vCPUs (AMD EPYC).", "r²SCAN+rVV10 relaxation in our DFT code, 6 runs (98 to 102 atoms): 116 to 331 s each on 8 vCPUs (AMD EPYC).", "r²SCAN optical spectrum and HSE06 levels in our DFT code, 6 runs (98 to 102 atoms): 136 to 243 s each on 16 vCPUs (AMD EPYC)."]}